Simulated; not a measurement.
{"formula": "Ta3B2As", "space_group": "P6_3/mmc", "property": "electric field gradients and quadrupole couplings", "method": {"name": "r²SCAN", "program": "dft", "known_error": "In our tests on 74 crystals, 83 quadrupole couplings of various elements lay typically 10% from the measured ones, and within 25% four times in five, though small ones can be far off."}, "notes": ["The gradients are for atoms at rest. Vzz is the tensor's principal value of largest size. A coupling is the size of eQVzz/h, for the isotope's tabulated quadrupole moment Q (Stone, IAEA, INDC(NDS)-0833, 2021). A site's number counts its element's sites in the structure's order.", "Spin–orbit coupling is left out, which can move the gradients at and beside Ta. In our tests it moved some heavy elements' by next to nothing, and Bi's in Bi₂Se₃ by over half."], "caution": "Some of these results are doubtful; see the notes after them.", "structure": {"cell": {"a": 3.344, "c": 17.102}, "sites": [["Ta", "2a", 0, 0, 0], ["Ta", "4f", "1/3", "2/3", 0.144], ["B", "4f", "1/3", "2/3", 0.5762], ["As", "2b", 0, 0, 0.25]], "relaxed_in": "r²SCAN", "starting_structure": "a calculated one from the Open Quantum Materials Database"}, "values": {"sites": {"Ta1": {"Vzz_1e21_V_per_m2": -5.77, "asymmetry": 0.0, "isotope": "181Ta", "quadrupole_coupling_size_MHz": 442, "highest_NQR_line_MHz": 94.7}, "Ta2": {"Vzz_1e21_V_per_m2": 2.16, "asymmetry": 0.0, "isotope": "181Ta", "quadrupole_coupling_size_MHz": 166, "highest_NQR_line_MHz": 35.5}, "B": {"Vzz_1e21_V_per_m2": 0.26, "asymmetry": 0.0, "isotope": "11B", "quadrupole_coupling_size_MHz": 0.253, "highest_NQR_line_MHz": 0.126}, "As": {"Vzz_1e21_V_per_m2": -1.88, "asymmetry": 0.0, "Vzz_axis": "along c", "isotope": "75As", "quadrupole_coupling_size_MHz": 14.1, "highest_NQR_line_MHz": 7.07}}}, "ground_state": {"method": "r²SCAN", "program": "dft", "energy_above_hull_meV_per_atom": 66, "magnetic_order": "none"}, "notes_on_the_results": {"notes": ["By Löwdin's projections, As's p orbital along the axis of Vzz holds 1.26 electrons, and the two across it 1.22 each on average. These counts move charge from anions to cations, so they compare only between sites with like neighbours, and to about 0.03 electron. In our tests an imbalance of under 0.2 electron followed the gradient poorly.", "At Ta1, Ta2 and B, a coarser mesh of k-points may change the gradient by up to a quarter, or by 0.04 × 10²¹ V/m² where it is small."]}, "run_times": {"this_property": ["r²SCAN single point with electric field gradients (12 atoms, 1,444 k-points): 8 s on 16 vCPUs (AMD EPYC).", "r²SCAN single point with electric field gradients (12 atoms, 675 k-points): 15 s on 4 vCPUs (AMD EPYC).", "r²SCAN single point (12 atoms, 675 k-points): 19 s on 4 vCPUs (AMD EPYC).", "Together these used 4.4 vCPU-minutes."]}}